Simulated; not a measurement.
{"formula": "CdSe", "space_group": "F-43m", "property": "relaxed structure and ground state", "method": {"name": "r²SCAN+D3", "program": "dft", "in_general": "The crystal is relaxed with density functional theory in a plane-wave PAW code, using r²SCAN+D3, with spin. That is r²SCAN, a meta-GGA functional, with the D3(BJ) correction for dispersion forces. DFT starts from a learned potential's guess (PET-MAD or PET-OMat) where that lies near the starting structure, and from the starting structure too where the guess goes far. A few collinear magnetic orders are tried wherever a moment survives, and the relaxation keeps the starting symmetry unless such an order lowers it. All this is at 0 K, for perfectly ordered crystals, without zero-point energy, spin–orbit coupling or a Hubbard U. D3 adds an attraction between pairs of atoms, whose strength goes by their elements and their numbers of neighbours. It is used with Becke–Johnson damping and without its three-body term. D4 has one, but its pair terms differ too, since they depend on charges and have other fitted numbers. In the binding between layers, chains or molecules, that difference outweighed the triples in about half of 38 crystals that we compared. For some elements the pairs' strength can change abruptly with the number of neighbours, which put steps of up to 75 meV per atom in the energies of their measured crystals as we scaled the cells. Such steps turned up with Cr, Mn, Fe, Co, Ni, Ge, Mo, Tc, Ru, Pd, In, Sn, W, Re, Tl and Pb, though seldom with some of them."}, "values": {"volume_Å3_per_atom": 28.38, "density_g_per_cm3": 5.6, "formation_energy_eV_per_atom": -0.739, "band_gap_eV": 1.07, "least_direct_gap_eV": 1.07, "magnetic_order": "none"}, "structure": {"cell": {"a": 6.101}, "sites": [["Cd", "4a", 0, 0, 0], ["Se", "4c", 0.25, 0.25, 0.25]], "relaxed_in": "r²SCAN+D3", "starting_structure": "a calculated one from the Materials Project", "before_relaxation": {"space_group": "F-43m", "cell": {"a": 6.141}, "sites": [["Cd", "4a", 0, 0, 0], ["Se", "4c", 0.25, 0.25, 0.25]]}}, "notes_on_the_results": {"notes": ["Relaxed CdSe: space group F-43m, 2 atoms in the primitive cell, 28.38 Å³ per atom, 5.60 g/cm³", "Neighbours: Cd has 4 Se at 2.64 Å [CdSe₄ tetrahedron]. Se has 4 Cd at 2.64 Å.", "Formation energy: −0.739 eV per atom, from hcp Cd (space group P6_3/mmc) and trigonal Se (space group P3_121).", "Magnetism: no moments survive from a start with parallel spins.", "Band gap (r²SCAN+D3): 1.07 eV, direct, at Γ."]}, "run_times": {"this_calculation": ["r²SCAN+D3 single point, 2 runs (2 atoms): 5 s (6×6×6 k-mesh, spin-polarised) and 5 s (9×9×9 k-mesh) on 4 vCPUs (AMD EPYC).", "r²SCAN+D3 relaxation (2 atoms, 6×6×6 k-mesh, 4 steps): 5 s on 4 vCPUs (AMD EPYC).", "r²SCAN+D3 single point with band energies, 2 runs (2 atoms, 6×6×6 k-mesh): 3 s (bands at 2 k-points) and 5 s (bands at 45 k-points) on 4 vCPUs (AMD EPYC).", "s-dftd3, D3 dispersion energies at several volumes (2 atoms): 1 s on 4 vCPUs (AMD EPYC).", "Together these used 96 vCPU-seconds."]}}